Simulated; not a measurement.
{"formula": "Co5Ni4", "space_group": "I4/mmm", "property": "magnetic moments under pressure", "method": {"name": "r²SCAN, from cells of slightly less and more volume with the shape and atoms relaxed, at 0 K", "program": "dft", "known_error": "In our tests of r²SCAN on three strongly magnetic metals, the net moment's fall with pressure was within 12% of the measured one in two of them, but three times too small in YFe₂, and in 29 crystals whose d ln m/d ln V was 1 or more, another meta-GGA found no magnetic order in half, and typically differed by a factor of two in the rest."}, "notes": ["The remaining notes are on the crystal's structure and ground state.", "r²SCAN puts the magnetic metals Cr, Fe and Co too low in energy beside many of their compounds, so one that has been made can seem unstable, most of all where that element is among its competing phases.", "r²SCAN can give a metal moments that are too large, or that the real one lacks, and can choose the wrong order."], "structure": {"cell": {"a": 7.368, "c": 3.514}, "sites": [["Co", "2a", 0, 0, 0], ["Co", "8h", 0.3341, 0.3341, 0], ["Ni", "8i", 0.3337, 0, 0]], "relaxed_in": "r²SCAN", "starting_structure": "a calculated one from the Alexandria database"}, "values": {"log_moment_slope_with_log_volume": 0.43, "hydrostatic_bulk_modulus_GPa": 224}, "ground_state": {"method": "r²SCAN", "program": "dft", "energy_above_hull_meV_per_atom": 24, "magnetic_order": "ferromagnetic"}, "notes_on_the_results": {"notes": ["With 2% less and more volume (steps of 0.02 in ln V), and the shape and atoms relaxed, in the same magnetic order, the pressure changes by +4.72 and −4.25 GPa, which is a bulk modulus of 224 GPa. Each 1% of volume changes a by 0.32% and c by 0.35%.", "The integral of the spin density's size, which is 1.54 μB per atom, changes by −0.81% when squeezed and by +0.90% when stretched, so d ln m/d ln V is 0.43. The net moment changes by −0.066 and +0.083 μB per formula unit."]}, "run_times": {"this_property": ["r²SCAN relaxation in a fixed cell, 7 runs (9 atoms, 1,029 k-points, spin-polarised): from 15 s (1 step) to 38 s (4 steps) on 16 vCPUs (AMD EPYC), summing to 2.5 min."]}}